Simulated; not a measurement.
{"formula": "V4N3", "space_group": "I4/mmm", "property": "electric field gradients and quadrupole couplings", "method": {"name": "r²SCAN", "program": "dft", "known_error": "In our tests on 74 crystals, none a known magnet or with a U, 83 quadrupole couplings lay typically 10% from the measured ones, but small ones can be far off, and in four salts with nearly degenerate d orbitals Fe's Mössbauer splittings were mostly 1.6 to 3 times too large."}, "notes": ["The gradients are for atoms at rest. Vzz is the tensor's principal value of largest size. A coupling is the size of eQVzz/h, for the isotope's tabulated quadrupole moment Q (Stone, IAEA, INDC(NDS)-0833, 2021). A site's number counts its element's sites in the structure's order.", "The gradients are those of the magnetic state, whose order, uneven filling of the orbitals or slight distortion can give a site a gradient or an asymmetry that the structure's symmetry forbids. Where it makes a site's atoms differ, the largest is given. An NQR line leaves out the hyperfine field of that order, which would split it.", "The remaining notes are on the crystal's structure and ground state.", "r²SCAN can give a metal moments that are too large, or that the real one lacks, and can choose the wrong order."], "caution": "Some of these results are doubtful; see the notes after them.", "values": {"sites": {"V1": {"Vzz_1e21_V_per_m2": 2.33, "asymmetry": 0.34, "Vzz_axis": "at right angles to c (towards a neighbouring N)", "isotope": "51V", "quadrupole_coupling_size_MHz": 2.94, "highest_NQR_line_MHz": 0.622}, "V2": {"Vzz_1e21_V_per_m2": -1.07, "asymmetry": 0.36, "Vzz_axis": "along c (towards a neighbouring N)", "isotope": "51V", "quadrupole_coupling_size_MHz": 1.34, "highest_NQR_line_MHz": 0.283}, "N1": {"Vzz_1e21_V_per_m2": 1.56, "asymmetry": 0.15, "isotope": "14N", "quadrupole_coupling_size_MHz": 0.773, "highest_NQR_line_MHz": 0.609}, "N2": {"Vzz_1e21_V_per_m2": -1.0, "asymmetry": 0.02, "isotope": "14N", "quadrupole_coupling_size_MHz": 0.495, "highest_NQR_line_MHz": 0.374}}}, "structure": {"cell": {"a": 4.077, "c": 7.975}, "sites": [["V", "4c", 0, 0.5, 0], ["V", "4e", 0, 0, 0.2549], ["N", "2a", 0, 0, 0], ["N", "4d", 0, 0.5, 0.25]], "relaxed_in": "r²SCAN", "starting_structure": "a calculated one from the Materials Project"}, "ground_state": {"method": "r²SCAN", "program": "dft", "energy_above_hull_meV_per_atom": 93, "magnetic_order": "antiferromagnetic"}, "notes_on_the_results": {"notes": ["By Löwdin's projections, V1's d orbitals hold 3.83 electrons, and dxy + dx²−y² − (dxz + dyz)/2 − dz² is +0.34, with z along the axis of Vzz; V2's d orbitals hold 3.75 electrons, and dxy + dx²−y² − (dxz + dyz)/2 − dz² is −0.30, with z along the axis of Vzz. These counts move charge from anions to cations, so they compare only between sites with like neighbours, and to about 0.03 electron. A positive imbalance makes Vzz more positive, but uneven p orbitals, which aren't counted, often outweigh it.", "At N1 and N2, a coarser mesh of k-points may change the gradient by up to a quarter, or by 0.04 × 10²¹ V/m² where it is small.", "The remaining notes are on the crystal's structure and ground state.", "Learned potentials relaxed some other structures of this formula and put them higher, and DFT didn't calculate them, so one may still be lower."]}, "run_times": {"this_property": ["r²SCAN single point with electric field gradients, 2 runs (14 atoms, spin-polarised): 74 s (700 k-points) and 4.2 min (1,452 k-points) on 16 vCPUs.", "r²SCAN single point (14 atoms, 864 k-points, spin-polarised): 61 s on 16 vCPUs (AMD EPYC).", "Together these used 1.7 vCPU-hours."]}}